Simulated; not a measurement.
{"formula": "AgCu2Se2", "space_group": "P-3m1", "property": "optical response and colour of a metal", "method": {"name": "r²SCAN+rVV10", "program": "dft", "known_error": "In our tests on 21 metals, its reflectance near 633 nm missed the measured one by 4 percentage points in the median, but by 19 to 28 in copper, TiN and AuAl₂, and in an earlier test by 38 in VN."}, "notes": ["The spectrum is that of independent particles, without local fields or spin–orbit coupling. The free electrons' damping isn't calculated, but taken as 0.1 eV. The transitions between bands are smeared by 0.1 eV, and their lifetimes, which would smooth peaks and dips, are left out.", "A reflectance is a flat surface's at normal incidence, and the colour is that of its mirror reflection in daylight. They and ε are means over polarisations. The film is free-standing and has that mean ε, and the sunlight is AM1.5G. The sphere is far smaller than the wavelength, and a value for a range is a mean over photon energy. The dip is the lowest clear local minimum from 390 to 750 nm, and its place is only rough.", "The lowest plasmon is taken as the first energy at which ε₁ rises through zero with an ε₂ under 2, or under 5 if that zero is sharp. The strongest peak of energy loss can lie far higher."], "caution": "The crystal's structure or ground state is in some doubt; see the notes after the results.", "values": {"unscreened_plasma_energy_of_free_electrons_eV": 3.34, "least_unscreened_plasma_energy_over_polarisations_eV": 1.02, "polarisation_of_plasmon_and_onset": "across c", "lowest_plasmon_eV": 1.87, "interband_onset_eV": null, "width_of_clear_window_above_plasmon_eV": 0.4, "reflectance_percent": {"450 nm": 32, "550 nm": 23, "633 nm": 11, "650 nm": 12}, "permittivity_at_633_nm": {"ε1": 4.8, "ε2": 0.3}, "dip_in_reflectance": {"wavelength_nm": 640, "reflectance_percent": 11}, "interband_ε2": {"0.5 eV": 27, "0.75 eV": 14, "1 eV": 5.9, "1.25 eV": 4.4, "1.5 eV": 2.6, "2 eV": 0.17, "3 eV": 8.6, "5 eV": 8.5}, "colour_CIELAB": {"L*": 53, "a*": -8, "b*": -16, "C*": 18}, "sunlight_absorbed_by_an_opaque_piece_percent": 57, "daylight_through_a_10_nm_film_percent": 74, "width_of_hyperbolic_range_eV": 1.26, "absorption_of_a_small_sphere_in_water_um2_per_um3": {"400 to 700 nm": 6.9, "700 to 1350 nm": 20}, "mean_interband_ε2_from_800_to_2500_nm": 9.4}, "structure": {"cell": {"a": 3.941, "c": 7.26}, "sites": [["Ag", "1a", 0, 0, 0], ["Cu", "2d", "1/3", "2/3", 0.2115], ["Se", "2d", "1/3", "2/3", 0.7179]], "relaxed_in": "r²SCAN+rVV10", "starting_structure": "a calculated one from the Alexandria database"}, "ground_state": {"method": "r²SCAN+rVV10", "program": "dft", "energy_above_hull_meV_per_atom": 102, "magnetic_order": "none"}, "notes_on_the_results": {"notes": ["The free electrons' plasma energy is 3.34 eV (4.0 across c and 1.0 along c). The plasmon is given for light polarised across c, where the crystal conducts best. With the transitions between bands, the lowest plasmon lies at 1.87 eV, where that polarisation's ε₁ rises through zero and ε₂, with the free electrons' part, is 0.52. By axis, the lowest plasmons are: 1.87 eV across c and none under 8 eV (a zero at 0.42 eV is too damped) along c.", "Up to 8 eV, the mean ε₂ of the transitions between bands has local peaks of 9.9 at 2.9 eV and 8.6 at 5.2 eV. For light polarised across c, the ε₂ of the transitions between bands is already over 1 at 0.3 eV, the lowest energy that is looked at, so no onset is given. But it falls under 1 higher up. Counting only energies below 5 eV, it stays there longest from 1.71 eV, and that stretch ends at 2.27 eV. It stays under 1 from the plasmon up to 2.27 eV, which is a clear window of 0.40 eV.", "At 633 nm, by axis, ε is 1.3 + 0.39i across c and 12 + 0.13i along c. Depending on the polarisation, it reflects 1% across c and 30% along c, a contrast of 29 points.", "Between 0.5 and 5 eV, a small sphere of it in water absorbs with its most prominent peak at 1.68 eV, where its cross-section for each volume is 77 μm² per μm³ and ε is −3.2 + 1.5i for the polarisation that absorbs most. The sphere's plasmon needs ε₁ near −3.5 and a small ε₂.", "From 0.57 eV to 1.83 eV the crystal is hyperbolic: ε₁ is negative for one polarisation and positive for another, and in both larger in size than ε₂. The loss matters least at 1.68 eV, where ε is −3.2 + 1.5i across c and 9.5 + 0.36i along c. Its lower end is set by the positive ε₁, and just beyond it ε is 3.8 + 4.0i along c. Its upper end is set by the negative ε₁, and just beyond it ε is −0.49 + 0.59i across c.", "r²SCAN+rVV10 puts the filled d bands of Ag and Cu too high, so any transitions from them begin too low, in a true metal by some tenths of an eV. Local fields would change ε most for light polarised perpendicular to its layers.", "The remaining notes are on the crystal's structure and ground state.", "The crystal's relaxation began in space group C2/m with 5 atoms in the primitive cell, and ended within 0.03 Å of the higher symmetry of space group P-3m1.", "Started from a learned potential's guess instead, DFT relaxes the crystal into another form, with space group P-3m1 and 17.94 Å³ per atom, which is 70 meV per atom lower, and which the energy above the hull doesn't count."]}, "run_times": {"this_property": ["r²SCAN+rVV10 single point with independent-particle optics (5 atoms, 605 k-points, 74 bands, k·p interpolation between the k-points): 1.7 min on 4 vCPUs (AMD EPYC)."]}}